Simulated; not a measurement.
{"formula": "Ca(PF6)F", "space_group": "P-1", "property": "relaxed structure and formation energy", "method": {"name": "r²SCAN", "program": "dft", "known_error": "On oxides and halides in our tests, it missed measured formation enthalpies by 0.07 eV per atom and volumes by 1% on average. Its competing phases and elements may have used any of our builds. Put on one zero, their energies agreed within 0.13 meV per atom in nine of ten, but about one magnetic run in fifty ended in another state."}, "notes": ["A learned potential took the relaxation's first steps, and DFT finished it. No distortion of lower symmetry was looked for, except any that an order of spins or orbitals brings, so the crystal may be unstable against one.", "The hull is built from a list of measured and predicted phases of these elements, in the same method. Most of those were relaxed by a learned potential and then loosely by DFT, which in a few left the potential's cell as it was.", "A label such as F1 counts that element's sites, in the structure's order.", "The formation energy is relative to fcc Ca, black P (measured enthalpies usually start from red P or else from white P, which lies higher) and F₂ molecules.", "Our list of phases has no other structure of this formula, so none was compared.", "The gap of a halide in r²SCAN is typically 25 to 35% too narrow, by our tests."], "values": {"formation_energy_eV_per_atom": -3.299, "energy_above_hull_meV_per_atom": 0, "cohesive_energy_eV_per_atom": 4.59, "band_gap_eV": 8.35, "gap_is_direct": true, "least_direct_gap_eV": 8.35, "density_g_per_cm3": 3.19, "volume_Å3_per_atom": 11.79, "magnetic_order": "none", "dimensions_of_bonding": 3, "is_polar": false, "nearest_neighbours_Å": {"P–F": 1.58, "Ca–F": 2.27}, "neighbours": {"Ca": "8 F (7 at 2.27 to 2.44 and 1 at 2.82 Å) [1 more F at 3.24 Å]", "P": "6 F (1 at 1.58, 1 at 1.60 and 4 at 1.63 Å)", "F1": "1 P at 1.60 Å and 1 Ca at 2.82 Å", "F2, F3, F6 and F7": "1 P at 1.63 Å and 1 Ca at 2.39 to 2.44 Å", "F4": "3 Ca (1 at 2.27, 1 at 2.29 and 1 at 2.31 Å)", "F5": "1 P at 1.58 Å"}, "shortest_distances_of_other_pairs_Å": {"Ca–Ca": 3.59}, "lowest_mixture_of_other_formulas": [{"formula": "PF5", "space_group": "P6_3/mmc", "share_of_atoms": 0.667, "formation_energy_eV_per_atom": -2.794, "structure_is_from": "the Materials Project"}, {"formula": "CaF2", "space_group": "Fm-3m", "share_of_atoms": 0.333, "formation_energy_eV_per_atom": -4.245, "structure_is_from": "the Materials Project"}], "energy_above_that_mixture_meV_per_atom": -21}, "structure": {"cell": {"a": 4.449, "b": 7.227, "c": 6.987, "alpha": 75.19, "beta": 85.89, "gamma": 77.79}, "sites": [["Ca", "2i", 0.2188, 0.161, 0.3294], ["P", "2i", 0.3238, 0.3138, 0.8095], ["F", "2i", 0.0755, 0.1964, 0.9332], ["F", "2i", 0.0863, 0.5197, 0.8053], ["F", "2i", 0.1819, 0.3076, 0.6035], ["F", "2i", 0.267, 0.9003, 0.5957], ["F", "2i", 0.4296, 0.5692, 0.3066], ["F", "2i", 0.4404, 0.8918, 0.1903], ["F", "2i", 0.458, 0.3138, 0.0201]], "relaxed_in": "r²SCAN", "before_relaxation": {"source": "a guess, made by putting other elements into another crystal's structure, and relaxing or resizing it with learned potentials", "space_group": "P-1", "cell": {"a": 4.456, "b": 6.773, "c": 7.36, "alpha": 75.3, "beta": 84.83, "gamma": 80.52}, "sites": [["Ca", "2i", 0.241, 0.1759, 0.3425], ["P", "2i", 0.3224, 0.3153, 0.812], ["F", "2i", 0.0694, 0.1819, 0.9169], ["F", "2i", 0.0946, 0.5279, 0.8193], ["F", "2i", 0.1926, 0.324, 0.6089], ["F", "2i", 0.2547, 0.8965, 0.5897], ["F", "2i", 0.423, 0.5467, 0.2926], ["F", "2i", 0.4439, 0.8917, 0.2027], ["F", "2i", 0.4487, 0.306, 0.0151]]}}, "notes_on_the_results": {"notes": ["Through its 8 F, Ca shares edges with 2 Ca and 1 P, and corners with 2 Ca and 3 P. Through its 6 F, P shares an edge with 1 Ca, and corners with 3 Ca.", "No moments survive from a start with parallel spins.", "The band gap is direct, at Γ. The valence bands are as high at the zone-boundary point k = (0, 0, 0.5), to within 0.01 eV. Here k is in the reciprocal axes of the conventional cell."]}, "run_times": {"relaxation_and_ground_state": ["The learned potential PET-MAD, first guess at the structure, which DFT may not use (18 atoms): 16 s on 4 vCPUs (AMD EPYC).", "r²SCAN single point, 2 runs (18 atoms): 7 s (45 k-points, spin-polarised) and 7 s (210 k-points) on 16 vCPUs (AMD EPYC).", "r²SCAN relaxation, 2 runs (18 atoms, 45 k-points): 6 s (2 steps) and 8 s (8 steps) on 16 vCPUs (AMD EPYC).", "r²SCAN single point with band energies, 2 runs (18 atoms, 45 k-points): 4 s (bands at 29 k-points) and 8 s (bands at 185 k-points) on 16 vCPUs (AMD EPYC).", "Together these used 12 vCPU-minutes."]}}